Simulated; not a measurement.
{"material": "amorphous Al₀.₅Hf₀.₅O₁.₅N₀.₁₇ on GaP", "family": "amorphous insulators on silicon, germanium and other cubic channels", "design": {"channel": "GaP", "host": "Hf", "guest": "Al", "share": 0.5, "nitrogen": 0.1}, "what": "one cell of amorphous Al₀.₅Hf₀.₅O₁.₅N₀.₁₇", "formula": "Al21Hf21N7O63", "method": "Quenched from the melt with the learned potential PET-MAD, which also gave the vibrations, and relaxed with its cell in r²SCAN (our DFT code). The gap with vibrations is from one snapshot, so its difference from the gap at rest is noisy. A gap is at Γ. It passes over one filled level for every 20 anions, and up to as many empty ones that are spread over fewer than ten atoms. The optical permittivity is from r²SCAN in VASP.", "check_against_measurements": {"summary": "This method failed its check, against internal photoemission from one group on 12 channels and photoemission from seven groups on silicon. Between channels, a change in the insulator's conduction edge over the channel's valence edge was 0.68 eV off (root mean square), where 0.5 was allowed and predicting no change gives 0.70. A change of insulator was 0.69 eV off for electrons, against 0.64, and 0.87 for holes, against 0.92. Without silica, both were about twice as far off as predicting no change. Against internal photoemission, the conduction edges of insulators other than silica lay 0.5 eV too low on silicon, on average, and 0.5 eV too high on germanium. Barriers for holes were 0.7 eV too high on average, and Al₂O₃'s and HfO₂'s on silicon 0.9 to 2.3 eV too high. Nine of the alloy channels weren't compared, SiGe among them. The channel's gap, which the barrier for electrons subtracts, is unchecked, as are the density, the permittivity and the bonds.", "properties": {}}, "caveats": ["By our own rule, a cell is partly crystallised if its cations' strongest Bragg peak is over half a perfect crystal's. Glassy ones have 0.15 to 0.4 of it, and some lie between.", "The hybrid's gaps of these glasses can miss those of real films by about 2 eV either way. Silica's is 9.9 eV against a measured 8.9 (Afanas'ev and Stesmans, 2000)."], "quench_ps": 13.8, "partly_crystallised": false, "density_g_cm3": 6.661, "optical_permittivity_zz": 3.705, "gap_ev": {"r2scan": 4.168, "hse06": 5.129, "dielectric_dependent_pbe0": 6.046, "dielectric_dependent_pbe0_with_vibrations": 5.569}, "cations": {"Al": {"anions_around": 4.619, "median_bond_angstrom": 1.841}, "Hf": {"anions_around": 6.571, "median_bond_angstrom": 2.137}}, "largest_force_left_ev_angstrom": 0.027, "structure_from_learned_potential": {"lattice_angstrom": [[11.074, 0.0, 0.0], [0.0, 11.074, 0.0], [0.0, 0.0, 11.074]], "sites_fractional": [["N", 0.7477, 0.2708, 0.4928], ["O", 0.5832, 0.8363, 0.9628], ["Hf", 0.502, 0.4803, 0.8111], ["Hf", 0.4535, 0.1874, 0.7811], ["Al", 0.7423, 0.1379, 0.1006], ["O", 0.4948, 0.3199, 0.1755], ["O", 0.3893, 0.0831, 0.1598], ["Al", 0.2307, 0.12, 0.1296], ["Al", 0.4718, 0.8651, 0.3672], ["O", 0.4892, 0.7916, 0.7393], ["Al", 0.946, 0.0992, 0.7745], ["O", 0.2745, 0.2263, 0.8682], ["O", 0.1012, 0.7594, 0.9058], ["Al", 0.7306, 0.2825, 0.8644], ["Al", 0.0955, 0.0383, 0.3704], ["Al", 0.4841, 0.1732, 0.2624], ["Hf", 0.8848, 0.6175, 0.5939], ["O", 0.0702, 0.6009, 0.6841], ["Al", 0.5673, 0.3612, 0.0423], ["O", 0.5065, 0.2408, 0.5835], ["O", 0.3945, 0.8934, 0.5177], ["O", 0.5243, 0.5354, 0.6182], ["Hf", 0.4728, 0.9573, 0.047], ["Hf", 0.749, 0.9251, 0.9277], ["O", 0.8573, 0.5889, 0.7846], ["O", 0.9798, 0.1339, 0.416], ["O", 0.5629, 0.8814, 0.2273], ["Al", 0.711, 0.3941, 0.3889], ["O", 0.3882, 0.6072, 0.887], ["O", 0.8145, 0.9845, 0.1535], ["O", 0.095, 0.8778, 0.3824], ["O", 0.0397, 0.3574, 0.1518], ["O", 0.6181, 0.6481, 0.8286], ["O", 0.5812, 0.5068, 0.9917], ["Hf", 0.9273, 0.2641, 0.5346], ["Hf", 0.1603, 0.579, 0.5274], ["Hf", 0.9852, 0.0326, 0.0744], ["O", 0.3274, 0.5537, 0.4384], ["O", 0.9842, 0.3597, 0.3801], ["O", 0.275, 0.8924, 0.757], ["O", 0.3853, 0.5598, 0.1965], ["Al", 0.9164, 0.5061, 0.3351], ["O", 0.6895, 0.9965, 0.4802], ["O", 0.3289, 0.795, 0.3243], ["N", 0.096, 0.0979, 0.2212], ["O", 0.1086, 0.1606, 0.9949], ["Hf", 0.9797, 0.4428, 0.7851], ["Hf", 0.9775, 0.7678, 0.3052], ["O", 0.1784, 0.6618, 0.0937], ["O", 0.3644, 0.787, 0.0202], ["Hf", 0.423, 0.4068, 0.5237], ["O", 0.8859, 0.1982, 0.1516], ["O", 0.2035, 0.7539, 0.5642], ["O", 0.1556, 0.4171, 0.8224], ["O", 0.3026, 0.4498, 0.0268], ["Al", 0.4106, 0.9063, 0.6765], ["Al", 0.3952, 0.6447, 0.3295], ["N", 0.865, 0.0731, 0.9255], ["Al", 0.7299, 0.5545, 0.8906], ["O", 0.2217, 0.398, 0.5553], ["N", 0.717, 0.7198, 0.5768], ["Hf", 0.2008, 0.2928, 0.7024], ["O", 0.5651, 0.4582, 0.4086], ["O", 0.8808, 0.3317, 0.895], ["O", 0.0316, 0.84, 0.1313], ["O", 0.8532, 0.7916, 0.9703], ["O", 0.2557, 0.2779, 0.1532], ["O", 0.2116, 0.9713, 0.031], ["O", 0.8141, 0.5563, 0.0228], ["O", 0.9203, 0.4371, 0.6089], ["Al", 0.3565, 0.3989, 0.1693], ["Hf", 0.2161, 0.0475, 0.8558], ["Al", 0.6191, 0.6044, 0.4899], ["Hf", 0.1079, 0.8106, 0.7316], ["O", 0.9409, 0.615, 0.2067], ["O", 0.6834, 0.4226, 0.803], ["Al", 0.3218, 0.6096, 0.0431], ["Hf", 0.8766, 0.3938, 0.079], ["O", 0.022, 0.4907, 0.9765], ["Al", 0.6408, 0.7543, 0.7149], ["O", 0.4145, 0.0374, 0.891], ["Al", 0.4797, 0.7369, 0.8941], ["O", 0.2311, 0.0324, 0.4502], ["O", 0.5299, 0.7069, 0.3965], ["O", 0.9548, 0.7979, 0.6185], ["Al", 0.1891, 0.8111, 0.0389], ["Hf", 0.9747, 0.6685, 0.0263], ["O", 0.7782, 0.5374, 0.4433], ["Al", 0.0026, 0.2384, 0.2641], ["O", 0.4905, 0.0349, 0.3704], ["N", 0.0206, 0.2422, 0.7043], ["O", 0.4999, 0.3092, 0.9081], ["O", 0.7079, 0.2856, 0.0296], ["O", 0.8361, 0.8544, 0.3747], ["O", 0.6286, 0.0487, 0.0227], ["O", 0.3977, 0.2511, 0.3855], ["Hf", 0.8093, 0.8907, 0.5737], ["O", 0.5024, 0.0371, 0.6553], ["O", 0.7277, 0.887, 0.7475], ["O", 0.6491, 0.1428, 0.2404], ["Hf", 0.3901, 0.1052, 0.5048], ["Hf", 0.1566, 0.3476, 0.0002], ["Al", 0.2439, 0.8611, 0.4511], ["O", 0.8457, 0.0766, 0.6413], ["O", 0.3895, 0.3689, 0.7135], ["O", 0.6525, 0.1785, 0.7753], ["Hf", 0.6998, 0.9732, 0.2955], ["O", 0.2947, 0.1327, 0.6714], ["N", 0.0082, 0.6199, 0.4307], ["N", 0.0621, 0.9828, 0.7794], ["O", 0.7965, 0.4152, 0.2504], ["Hf", 0.6701, 0.143, 0.5945]]}, "structure_after_r2scan": {"lattice_angstrom": [[11.3, -0.018, 0.141], [-0.018, 10.913, -0.007], [0.141, -0.007, 10.96]], "sites_fractional": [["N", 0.7479, 0.2708, 0.4965], ["O", 0.5854, 0.834, 0.9666], ["Hf", 0.5111, 0.4767, 0.8074], ["Hf", 0.4514, 0.1886, 0.7836], ["Al", 0.7389, 0.1395, 0.0996], ["O", 0.4901, 0.3158, 0.1705], ["O", 0.3908, 0.0754, 0.1709], ["Al", 0.2373, 0.1082, 0.1421], ["Al", 0.4757, 0.8642, 0.3699], ["O", 0.4895, 0.7918, 0.7441], ["Al", 0.9454, 0.1027, 0.7752], ["O", 0.2699, 0.2278, 0.871], ["O", 0.108, 0.7553, 0.9076], ["Al", 0.7449, 0.2602, 0.8695], ["Al", 0.0971, 0.0359, 0.3682], ["Al", 0.4881, 0.173, 0.2644], ["Hf", 0.8833, 0.6195, 0.5951], ["O", 0.069, 0.604, 0.6848], ["Al", 0.5704, 0.3616, 0.0402], ["O", 0.5063, 0.2396, 0.5809], ["O", 0.3898, 0.8936, 0.5204], ["O", 0.5318, 0.5339, 0.6176], ["Hf", 0.4699, 0.958, 0.0443], ["Hf", 0.7433, 0.9287, 0.929], ["O", 0.8565, 0.5879, 0.783], ["O", 0.9824, 0.1295, 0.418], ["O", 0.5687, 0.8779, 0.23], ["Al", 0.7123, 0.3928, 0.3897], ["O", 0.3979, 0.5986, 0.8935], ["O", 0.8046, 0.9826, 0.1406], ["O", 0.1029, 0.8734, 0.3772], ["O", 0.0367, 0.3552, 0.1497], ["O", 0.6236, 0.6465, 0.8246], ["O", 0.59, 0.5093, 0.9926], ["Hf", 0.924, 0.2612, 0.5368], ["Hf", 0.158, 0.5771, 0.5252], ["Hf", 0.9787, 0.038, 0.0671], ["O", 0.33, 0.5563, 0.4417], ["O", 0.9801, 0.3565, 0.3788], ["O", 0.2679, 0.8915, 0.756], ["O", 0.3884, 0.5552, 0.1956], ["Al", 0.9169, 0.5055, 0.3365], ["O", 0.6897, 0.9953, 0.4815], ["O", 0.3373, 0.7951, 0.3221], ["N", 0.0907, 0.0938, 0.2149], ["O", 0.0885, 0.1593, 0.9774], ["Hf", 0.9814, 0.4427, 0.7839], ["Hf", 0.9817, 0.7685, 0.3035], ["O", 0.1824, 0.6678, 0.106], ["O", 0.3669, 0.7863, 0.0185], ["Hf", 0.4257, 0.4082, 0.5221], ["O", 0.8841, 0.1937, 0.1525], ["O", 0.2004, 0.7543, 0.5613], ["O", 0.1538, 0.4191, 0.821], ["O", 0.2892, 0.4524, 0.032], ["Al", 0.4067, 0.9036, 0.6816], ["Al", 0.4017, 0.6426, 0.3289], ["N", 0.8408, 0.0961, 0.9169], ["Al", 0.7294, 0.5488, 0.8918], ["O", 0.2215, 0.3962, 0.5527], ["N", 0.7197, 0.7237, 0.5742], ["Hf", 0.2007, 0.2937, 0.701], ["O", 0.5693, 0.4581, 0.4061], ["O", 0.8832, 0.3377, 0.8987], ["O", 0.03, 0.8442, 0.1273], ["O", 0.8632, 0.8075, 0.9613], ["O", 0.2541, 0.2678, 0.1464], ["O", 0.2202, 0.9747, 0.0337], ["O", 0.8156, 0.5643, 0.0212], ["O", 0.9254, 0.4379, 0.6065], ["Al", 0.353, 0.3924, 0.1645], ["Hf", 0.2107, 0.0487, 0.8559], ["Al", 0.6236, 0.6053, 0.4894], ["Hf", 0.1053, 0.8074, 0.731], ["O", 0.9401, 0.615, 0.2054], ["O", 0.6886, 0.4095, 0.8089], ["Al", 0.3209, 0.6112, 0.0483], ["Hf", 0.8771, 0.3996, 0.0792], ["O", 0.0222, 0.4964, 0.9771], ["Al", 0.6401, 0.7595, 0.7135], ["O", 0.4106, 0.0358, 0.8897], ["Al", 0.4864, 0.7306, 0.8989], ["O", 0.2338, 0.0344, 0.4407], ["O", 0.5311, 0.7062, 0.4001], ["O", 0.9537, 0.8018, 0.6195], ["Al", 0.1887, 0.8128, 0.041], ["Hf", 0.9723, 0.6742, 0.0234], ["O", 0.78, 0.5368, 0.446], ["Al", 0.9993, 0.2355, 0.2629], ["O", 0.4963, 0.0348, 0.3745], ["N", 0.0226, 0.2441, 0.7041], ["O", 0.4917, 0.3124, 0.9125], ["O", 0.7088, 0.2884, 0.0339], ["O", 0.8442, 0.8613, 0.3715], ["O", 0.6201, 0.0544, 0.0242], ["O", 0.3989, 0.2529, 0.3861], ["Hf", 0.8126, 0.8956, 0.5712], ["O", 0.4973, 0.0355, 0.6555], ["O", 0.7241, 0.8936, 0.7469], ["O", 0.6499, 0.1459, 0.2431], ["Hf", 0.3891, 0.1035, 0.5068], ["Hf", 0.1527, 0.3449, 0.9983], ["Al", 0.2472, 0.8608, 0.4467], ["O", 0.8464, 0.0831, 0.6409], ["O", 0.3894, 0.3712, 0.7121], ["O", 0.6426, 0.1769, 0.7786], ["Hf", 0.6995, 0.9725, 0.2951], ["O", 0.2917, 0.1302, 0.6731], ["N", 0.0098, 0.619, 0.4293], ["N", 0.0548, 0.9806, 0.7905], ["O", 0.7988, 0.4161, 0.2516], ["Hf", 0.6654, 0.1427, 0.5971]]}, "run_times": ["r²SCAN and HSE06 on the channel's crystal in our DFT code (8 atoms): 15 s on 16 vCPUs (AMD EPYC).", "melt, quench and vibrations of the glass with PET-MAD, 6 runs (112 atoms): 1,191 to 1,265 s each on 4 vCPUs (Intel Xeon).", "r²SCAN relaxation of the glass in our DFT code, 6 runs (112 atoms): 150 to 450 s each on 16 vCPUs (AMD EPYC).", "levels of the glass in our DFT code, once with HSE06 and twice with dielectric-dependent PBE0, 6 runs (112 atoms): 351 to 1,227 s each on 16 vCPUs (AMD EPYC, Intel Xeon).", "melt and quench of the insulator on the channel with PET-MAD, 10 runs (227 atoms): 668 to 1,456 s each on 16 vCPUs (AMD EPYC, Intel Xeon).", "r²SCAN relaxation of the stack in our DFT code, 10 runs (227 atoms): 194 to 784 s each on 16 vCPUs (AMD EPYC, Intel Xeon)."]}